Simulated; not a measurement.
{"formula": "MgMoO4", "space_group": "P2/c", "property": "doping limits", "method": {"name": "r²SCAN supercells of the charged native defects, at one k-point, corrected for their size, and set against HSE06's band edges", "program": "VASP 6.6.1, with our DFT code for the band edges and the permittivity, and pydefect 0.10.1 for the correction", "known_error": "Where two crystals' limits differed by 0.75 eV or more, the one with the lower value had reached the higher measured carrier density in 26 of 26 p-type pairs, mostly against three oxides, and 36 of 47 n-type ones, and in wide gaps the limits can be too hopeful by 0.7 eV or more."}, "notes": ["The limits are from vacancies of Mg, Mo and O; interstitial Mg, Mo and O; the antisites O on Mg, O on Mo, Mg on O, Mo on O, Mo on Mg and Mg on Mo. Net charges are in brackets, with any spin. With its electrons paired, each is taken at its usual charges, or, if it has none, at growing charges of both signs, up to one that is too great for it, and beyond 4 only as far as its ions' full charges lead. Unpaired electrons are tried where one of those states has a level for them. A listed state needn't be the defect's stable one anywhere in the gap, and at a high charge may include carriers that the host traps beside it. The supercell has 96 atoms, and its images lie 11.0 Å apart. There, at one mean-value k-point, away from Γ, VASP relaxed 96 defect structures with PBEsol, and then, with r²SCAN, each defect's best at each charge that it held. A relaxation stops, often at its first step in the second functional, once it is predicted to gain under 4 meV more in the first or 8 meV in the second, and that gain is counted. One that runs out of steps may have up to 50 meV left. The size correction (after Kumagai and Oba) uses a static permittivity of 11.3 to 19.8 by axis.", "A limit is the Fermi level at which the first of these native defects costs nothing, and says nothing of whether a dopant dissolves or is shallow.", "Aligned by the mean electrostatic potential, HSE06's valence-band top lies 0.74 eV below r²SCAN's, and its conduction-band bottom 0.29 eV above r²SCAN's, whose gap is 2.91 eV with the supercell's settings. HSE06 can make a gap this wide too narrow, and both limits too hopeful. In our tests the limits were up to 0.7 eV too hopeful in main-group oxides and nitrides, and the gaps fell shortest in salts, while those of titanates and a tantalate were about right. The chemical potentials are bounded by the crystal's competing phases, calculated in our DFT code with r²SCAN at 0 K, and by O₂ at 1000 K and 1 bar, with free energies from CODATA and the NIST-JANAF tables. Any lower form of its own formula is ignored.", "The remaining notes are on the crystal's structure and ground state.", "The gap in r²SCAN is typically 20 to 30% too narrow, by our tests."], "caution": "Some of these results are doubtful; see the notes after them.", "values": {"host_band_gap_eV": 3.95, "p_type_limit_above_valence_band_eV": 1.65, "n_type_limit_below_conduction_band_eV": -0.27, "growth_for_these_limits": "the best for each doping", "are_only_lower_bounds": true}, "structure": {"cell": {"a": 4.691, "b": 5.701, "c": 4.884, "beta": 89.98}, "sites": [["Mg", "2e", 0, 0.177, 0.25], ["Mo", "2f", 0.5, 0.6895, 0.25], ["O", "4g", 0.2438, 0.1217, 0.5975], ["O", "4g", 0.2836, 0.3931, 0.0591]], "relaxed_in": "r²SCAN", "starting_structure": "a calculated one from the Materials Cloud three-dimensional crystals database, as copied in the data set Massive Atomic Diversity"}, "ground_state": {"method": "r²SCAN", "program": "our DFT code", "energy_above_hull_meV_per_atom": 6, "magnetic_order": "none"}, "notes_on_the_results": {"notes": ["p-type limit: 1.65 eV, counted from the valence-band top into the gap. With the Fermi level there, interstitial Mg (2+) and Mo on Mg (4+) cost nothing. This is in the growth that favours p-type doping most, with chemical potentials, counted from the elements at 0 K, of −4.97 eV for Mg, −5.54 eV for Mo and −1.10 eV for O, in equilibrium with O₂ gas at 1000 K and 1 bar.", "In that growth, with the Fermi level at the valence-band top, the formation energies, in the order in which the donors would pin it, are −3.31 eV for interstitial Mg (2+), −6.62 eV for Mo on Mg (4+), −4.59 eV for Mo on Mg (3+, spin 1/2), −2.74 eV for the O vacancy (2+), −4.52 eV for Mg on O (4+), −6.52 eV for interstitial Mo (6+), −5.24 eV for interstitial Mo (5+, spin 1/2), −6.92 eV for Mo on O (8+), −5.91 eV for Mo on O (7+, spin 1/2), −4.88 eV for Mo on O (6+), −2.35 eV for Mg on O (3+, spin 1/2), −3.21 eV for Mo on O (5+, spin 1/2), −0.99 eV for Mo on O (4+, spin 1), 0.00 eV for interstitial Mg (+, spin 1/2), 0.11 eV for the O vacancy (+, spin 1/2), 0.80 eV for Mg on O (2+), 1.50 eV for Mo on O (3+, spin 1/2), 3.01 eV for O on Mg (2+), 3.76 eV for Mo on O (2+), 7.09 eV for O on Mo (3+, spin 1/2), 6.89 eV for O on Mo (2+), 3.80 eV for O on Mg (+, spin 1/2), 6.70 eV for Mo on O (+, spin 1/2) and 7.54 eV for O on Mo (+, spin 1/2). Where a defect costs more at a greater charge, by these energies it never takes that charge with the Fermi level in the gap. Interstitial Mg (2+) has 6 O at 1.97 to 2.03 Å.", "n-type limit: −0.27 eV, counted from the conduction-band bottom into the gap, and so inside the band. Only with the Fermi level there would the Mg vacancy (2−) cost nothing. In a gap this wide, the error in that edge leaves it open whether n-type doping is hindered. This is in the growth that favours n-type doping most, with chemical potentials, counted from the elements at 0 K, of −3.56 eV for Mg, −1.80 eV for Mo and −2.39 eV for O, in equilibrium with solid MgO from the Materials Project and solid Mg₂Mo₃O₈ from our own calculations. The limit depends on how stable solid Mg₂Mo₃O₈ really is, for which only a predicted structure was used.", "In that growth, with the Fermi level at the conduction-band bottom, the formation energies, in the order in which the acceptors would pin it, are 0.54 eV for the Mg vacancy (2−), 3.23 eV for Mg on Mo (4−), 7.61 eV for the Mo vacancy (6−), 3.20 eV for interstitial O (2−), 8.06 eV for the Mo vacancy (5−, spin 1/2), 7.68 eV for O on Mg (4−), 6.15 eV for O on Mg (3−, spin 1/2), 4.85 eV for O on Mg (2−), 9.92 eV for O on Mo (4−), 9.95 eV for O on Mo (3−, spin 1/2), 8.34 eV for Mo on O (2−), 4.23 eV for interstitial O (−, spin 1/2), 11.38 eV for O on Mo (2−, spin 1), 6.23 eV for O on Mg (−, spin 1/2), 7.46 eV for Mo on O (−, spin 1/2) and 13.04 eV for O on Mo (−, spin 3/2). Where a defect costs more at a greater charge, by these energies it never takes that charge with the Fermi level in the gap. For Mg on Mo (3−) there is only a rough estimate from PBEsol, by which it would pin the Fermi level later. Around the Mg vacancy (2−), its 6 nearest O (at first 2.04 to 2.18 Å away) move about 0.1 Å outwards.", "O on Mg (4+), O on Mg (3+) and O on Mo (4+) are left out, since each doesn't hold that charge here, and takes electrons from the valence band or from distant atoms. O on Mo (6−), O on Mo (5−), Mg on O (2−), Mg on O (−), Mo on O (4−) and Mo on O (3−) are left out, since each doesn't hold that charge here, and gives electrons to the conduction band or to distant atoms. Whether a defect holds a charge was tested only in PBEsol or r²SCAN, so a state that is left out might be held with the Fermi level between r²SCAN's band edge and HSE06's. The n-type limit lies beyond r²SCAN's own band edge, so such a state could pin the Fermi level sooner. One of the runs for O on Mo (2+) gave no usable energy, so a cheaper form may have been missed. A hole or an electron in a wide orbital that is made of a band's own states is taken to move with that band's edge from r²SCAN to HSE06. The formation energies above include that change, which is 0.74 eV for O on Mo (3+, spin 1/2), 0.59 eV for O on Mg (4−) and 0.59 eV for Mo on O (2−).", "A self-trapped electron in the perfect crystal, which isn't counted here, costs nothing with the Fermi level 0.29 eV below the conduction-band bottom, so by this method it pins the Fermi level there first.", "The remaining notes are on the crystal's structure and ground state.", "The crystal lies 6 meV per atom above another structure of this formula, a measured one (COD 2300504) in space group C2/m."]}, "run_times": {"this_property": ["Our DFT code, r²SCAN single point (12 atoms, 72 k-points): 7 s on 4 vCPUs (AMD EPYC).", "Our DFT code, HSE06 single point with band energies (12 atoms, 72 k-points, bands at 5 k-points): 58 s on 16 vCPUs (AMD EPYC).", "Our DFT code, r²SCAN single point with band energies (12 atoms, 160 k-points, bands at 4 k-points): 10 s on 4 vCPUs (AMD EPYC).", "Our DFT code, r²SCAN DFPT Γ-point phonons, permittivity and Born charges with their ground state (12 atoms, 108 k-points, further k-points of its own for the field's response): 21 s on 16 vCPUs (Intel Xeon).", "pydefect, finite-size charge corrections, 140 runs: 2 to 5 s each on 4 vCPUs, summing to 6.1 min.", "Its runs, timed or not, include those on the perfect crystal, and any on an element, but not those behind its hull of competing phases."]}}